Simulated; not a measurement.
{"formula": "SrRhAgGe", "space_group": "P4/nmm", "property": "plasma frequency and Fermi velocity", "method": {"name": "r²SCAN", "program": "The DFT code and BoltzTraP2 26.3.1", "known_error": "In our tests on 28 metals, its plasma frequencies missed the measured ones by 13% in the median and were mostly too high, most of all in the magnets Fe and FeSn, at 1.7 and 2.6 times the measured."}, "notes": ["BoltzTraP2 interpolated the bands from 126 irreducible k-points. The sums over the Fermi surface are at 300 K, without spin–orbit coupling. The plasma frequency is Drude's, unscreened. All electrons are taken to have one mean free path λ, which isn't calculated. Correlations that make electrons heavier are left out."], "values": {"plasma_frequency_eV": 4.11, "rms_fermi_velocity_1e5_m_per_s": 5.7, "resistivity_times_mean_free_path_1e-16_ohm_m2": 18.7, "lowest_plasma_frequency_eV": 3.09, "highest_plasma_frequency_eV": 4.53, "resistivity_times_mean_free_path_along_best_axis_1e-16_ohm_m2": 16.4, "resistivity_times_mean_free_path_along_worst_axis_1e-16_ohm_m2": 26.1}, "structure": {"origin_choice": 2, "cell": {"a": 4.09, "c": 10.932}, "sites": [["Sr", "2c", 0.25, 0.25, 0.2552], ["Rh", "2a", 0.75, 0.25, 0], ["Ag", "2b", 0.75, 0.25, 0.5], ["Ge", "2c", 0.25, 0.25, 0.8791]], "relaxed_in": "r²SCAN", "starting_structure": "a calculated one from the Alexandria database"}, "ground_state": {"method": "r²SCAN", "program": "dft", "energy_above_hull_meV_per_atom": 94, "magnetic_order": "none"}, "notes_on_the_results": {"notes": ["The plasma frequency is 4.53 eV in the ab plane and 3.09 along c, with a root mean square of 4.11. On their own k-mesh, these sums have 0.45 states per eV and atom at the Fermi level.", "The resistivity times λ is 16.4 × 10⁻¹⁶ Ω m² in the ab plane and 26.1 along c, with a harmonic mean of 18.7."]}, "run_times": {"this_property": ["r²SCAN single point with band energies, 2 runs (8 atoms, 256 k-points): 14 s (bands at 50 k-points) and 28 s (bands at 126 k-points) on 4 vCPUs.", "r²SCAN single point with band energies (8 atoms, 256 k-points, bands at 320 k-points): 8 s on 16 vCPUs (AMD EPYC).", "BoltzTraP2, band interpolation and Boltzmann transport, 2 runs (8 atoms, 5 bands): 5 s (50 irreducible k-points) and 5 s (126 irreducible k-points) on 4 vCPUs (AMD EPYC).", "Together these used 5.6 vCPU-minutes."]}}